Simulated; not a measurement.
{"material": "amorphous SiO₂/largely crystalline HfO₂ with an oxide layer of 50% Bi and 50% La", "family": "dipole layers between amorphous silica and largely crystalline hafnia", "design": {"dopant": "La", "codopant": "Bi", "share": 50}, "added_cations_1e14_per_cm2": {"Bi": 3.63, "La": 3.63}, "method": "Learned potentials made this structure. NEP89 quenched the two films, and PET-MAD relaxed them, and then, with every mass set to 25 u, melted the middle of the stack at 5000 K, held it at 3200 K for 4.5 ps, cooled it to 1400 K in 9 ps and then to 100 K, and relaxed it. r²SCAN at 500 eV (PAW, Γ point, dipole correction) then relaxed it for up to 12 steps, towards 0.12 eV/Å. Atoms tagged 0 stayed where the potentials put them, and those tagged 2 moved as one body. The undoped stacks' and crystalline oxides' values were calculated beforehand in the DFT code, with the same PAW files. A threshold shift is the vacuum step of a blank, which is the same stack with a layer of HfO₂, less this stack's.", "check_against_measurements": "This method missed its check: for six elements, differences between mean shifts were 0.32 V off, where 0.25 was allowed and predicting no change gives 0.44. That supports a large change's direction, and not its size. The other quantities are unchecked. No measured shift was compared for Bi.", "limits": "There is no silicon channel, gate metal or fixed charge, and the layer was put at the interface by hand. The potentials have no explicit long-range electrostatics. PET-MAD's energies favour large dipoles more than r²SCAN's do, so it probably exaggerates differences between layers. The slab's free faces can set its gap. The melt's height is fixed by an assumed volume for each oxide, which the added thickness mostly repeats.", "note": "This is one small glass. Its step scatters from glass to glass by 0.6 to 1.2 V, depending on the layer, so only the mean of many is a prediction. A state's shares are as the DFT code divides it among the atoms, and another division would give other shares.", "zero_of_the_shifts": "The blank only adds HfO₂ to HfO₂, which should shift nothing, yet its vacuum step lies 0.26 ± 0.05 V from that of the stack with no layer, for an unknown cause. So the zero of these shifts is unsure by about that much, and those from the blank were mostly more negative than the measured ones.", "threshold_shift_of_all_cells_V": {"mean": -0.727, "standard_error": 0.077, "cells": 128, "mean_from_the_stack_with_no_layer": -0.463}, "r2SCAN": {"vacuum_step_hafnia_less_silica_eV": -0.739, "slab_gap_eV": 3.377, "highest_filled_state_shares": {"O": 0.95, "Si": 0.0, "Hf": 0.04, "La": 0.0, "Bi": 0.0}, "lowest_empty_state_shares": {"O": 0.41, "Si": 0.0, "Hf": 0.06, "La": 0.02, "Bi": 0.51}, "threshold_shift_V": -0.905, "largest_force_left_eV_per_angstrom": 0.082, "dopants": {"Bi": {"effective_coordination_number": 3.8, "oxygen_bond_angstrom": 2.189, "share_of_its_oxygens_on_Si": 0.08, "share_of_its_oxygens_on_Hf": 0.85}, "La": {"effective_coordination_number": 4.98, "oxygen_bond_angstrom": 2.401, "share_of_its_oxygens_on_Si": 0.53, "share_of_its_oxygens_on_Hf": 0.35}}, "Si_O_Si_bridges": 46, "oxygens_on_one_Si": 5, "O_O_bonds": 0}, "structure_from_the_learned_potentials": {"cell_angstrom": [10.5, 10.5, 29.0], "elements": "O Si Si O O Si Si O O Si O O Si O O O O O Si O O O O O O O O O Si O O Si O O O Si Si O O O Si O O O Si O O Si O O Si Si Si O Si O O O O Si O O Si Si Si O Si Si O O O O O O Hf O Hf Hf O O O O Hf Hf O Hf O O O O O O Hf Hf O O Hf Hf O O Hf O O Hf Hf O O O O Hf Hf O O Hf O O Hf O O O O O Hf O O Hf O Hf O Hf O O O O Hf O O O Hf O O O O Hf O O O O O O La O Bi La O Bi Bi O O La O La Bi O", "tags": "01110100000101101000111101010101000000001111011110100011100101011101100111221122212122111222121122112212222111121121112212121211122222121122112111111111111111111111", "positions_angstrom": [[0.079, 10.281, 7.402], [6.902, 3.108, 12.318], [6.714, 5.725, 10.677], [1.193, 3.837, 9.585], [1.404, 2.57, 7.198], [6.816, 3.466, 8.787], [5.028, 10.358, 6.766], [2.867, 2.865, 5.088], [10.083, 4.404, 7.422], [9.795, 4.608, 5.81], [2.537, 8.238, 8.17], [8.315, 3.27, 9.354], [1.362, 2.436, 5.577], [9.301, 8.537, 11.375], [4.792, 0.524, 10.824], [9.0, 10.304, 5.243], [7.683, 6.93, 10.21], [5.268, 10.115, 8.345], [1.043, 3.939, 7.998], [8.203, 4.44, 5.459], [8.608, 9.125, 8.828], [5.466, 6.368, 11.481], [8.78, 0.554, 16.328], [0.577, 9.263, 9.736], [4.459, 1.349, 6.463], [7.578, 1.907, 11.405], [0.972, 0.906, 5.186], [4.422, 8.46, 10.3], [0.024, 10.211, 5.764], [2.319, 4.795, 11.803], [4.045, 9.175, 6.233], [4.742, 2.14, 10.658], [6.815, 3.069, 7.242], [0.403, 8.743, 5.243], [2.076, 5.134, 7.603], [9.358, 0.05, 8.454], [3.682, 5.298, 7.825], [0.218, 3.483, 5.05], [10.279, 6.094, 5.36], [7.656, 1.917, 5.123], [4.538, 7.681, 11.751], [1.288, 9.365, 12.203], [7.279, 4.588, 11.745], [3.258, 2.719, 10.497], [0.621, 7.326, 5.983], [3.648, 5.143, 9.475], [5.272, 2.866, 12.043], [5.322, 9.748, 9.923], [6.819, 9.431, 10.593], [2.228, 7.192, 5.773], [0.482, 8.235, 11.28], [4.264, 2.882, 5.934], [7.805, 0.562, 5.988], [8.265, 0.832, 7.533], [8.927, 2.313, 10.498], [5.712, 2.472, 9.43], [6.378, 4.961, 9.269], [6.435, 10.212, 5.984], [4.238, 3.925, 7.191], [1.917, 6.148, 12.732], [4.31, 6.599, 7.072], [1.064, 7.039, 10.148], [3.308, 7.849, 6.782], [2.592, 4.21, 10.327], [1.075, 8.012, 8.827], [9.538, 0.972, 9.784], [7.058, 3.302, 5.671], [8.159, 8.483, 10.238], [3.146, 7.186, 12.395], [5.545, 3.432, 5.054], [0.199, 7.421, 7.568], [9.981, 2.815, 11.556], [9.87, 7.252, 20.229], [2.571, 1.564, 13.401], [4.345, 3.714, 22.424], [0.463, 3.717, 23.899], [6.056, 8.788, 19.764], [5.986, 5.144, 16.787], [5.761, 5.469, 21.942], [3.231, 5.464, 22.136], [2.905, 0.213, 23.947], [2.393, 1.099, 17.268], [7.009, 1.964, 23.525], [8.902, 5.628, 19.455], [8.482, 5.465, 22.137], [7.01, 8.963, 23.525], [2.037, 8.725, 18.667], [9.703, 0.266, 20.284], [2.008, 3.251, 19.074], [8.154, 7.213, 23.949], [5.714, 3.717, 23.897], [5.758, 1.967, 21.939], [3.352, 3.165, 17.623], [1.76, 8.962, 23.526], [3.515, 8.664, 15.889], [9.641, 3.828, 20.225], [1.76, 5.463, 23.527], [4.346, 7.215, 22.426], [8.988, 0.004, 13.539], [1.678, 0.41, 19.931], [1.76, 1.964, 23.525], [0.464, 0.217, 23.898], [5.468, 6.979, 16.485], [9.597, 3.714, 22.425], [9.596, 7.216, 22.425], [0.463, 7.219, 23.901], [0.509, 1.968, 21.941], [2.054, 5.494, 14.189], [1.992, 3.274, 16.066], [5.752, 9.039, 16.256], [5.546, 5.522, 19.86], [3.232, 8.963, 22.137], [4.798, 3.719, 15.995], [0.545, 2.197, 19.843], [8.155, 0.213, 23.947], [0.783, 0.266, 15.018], [8.487, 0.257, 18.524], [5.02, 3.614, 20.328], [2.904, 7.211, 23.949], [3.231, 1.966, 22.136], [7.333, 2.002, 18.392], [8.482, 8.965, 22.137], [3.191, 10.5, 18.743], [2.906, 3.714, 23.95], [7.044, 4.921, 18.544], [9.595, 0.215, 22.424], [4.563, 0.137, 20.289], [5.898, 1.762, 19.808], [7.091, 0.042, 20.079], [4.345, 0.215, 22.424], [5.713, 0.219, 23.898], [0.511, 5.469, 21.942], [8.482, 1.966, 22.135], [5.713, 7.218, 23.9], [0.362, 9.064, 19.754], [0.51, 8.968, 21.941], [4.365, 5.023, 18.19], [4.582, 8.92, 18.215], [7.01, 5.463, 23.526], [5.76, 8.968, 21.942], [4.552, 7.233, 20.261], [9.762, 5.586, 17.721], [8.156, 3.713, 23.949], [0.676, 1.697, 16.376], [7.115, 2.642, 13.816], [0.551, 6.97, 12.507], [7.122, 7.033, 19.824], [5.252, 0.092, 15.039], [7.668, 4.858, 15.739], [9.7, 3.07, 15.671], [0.419, 0.977, 12.566], [6.974, 9.426, 17.835], [3.219, 7.348, 17.488], [3.066, 9.821, 14.02], [4.55, 1.696, 18.305], [9.749, 5.191, 15.684], [9.412, 9.341, 15.241], [7.275, 8.828, 14.97], [10.174, 1.678, 18.136], [6.734, 10.388, 13.213], [9.792, 9.247, 18.136], [3.34, 3.53, 14.061], [7.605, 2.4, 16.002], [5.044, 8.771, 12.816]]}, "structure_after_r2SCAN": {"cell_angstrom": [10.5, 10.5, 29.0], "elements": "O Si Si O O Si Si O O Si O O Si O O O O O Si O O O O O O O O O Si O O Si O O O Si Si O O O Si O O O Si O O Si O O Si Si Si O Si O O O O Si O O Si Si Si O Si Si O O O O O O Hf O Hf Hf O O O O Hf Hf O Hf O O O O O O Hf Hf O O Hf Hf O O Hf O O Hf Hf O O O O Hf Hf O O Hf O O Hf O O O O O Hf O O Hf O Hf O Hf O O O O Hf O O O Hf O O O O Hf O O O O O O La O Bi La O Bi Bi O O La O La Bi O", "tags": "01110100000101101000111101010101000000001111011110100011100101011101100111221122212122111222121122112212222111121121112212121211122222121122112111111111111111111111", "positions_angstrom": [[0.079, 10.281, 7.402], [6.997, 3.078, 12.293], [6.77, 5.705, 10.664], [1.225, 3.823, 9.583], [1.404, 2.57, 7.198], [6.849, 3.454, 8.788], [5.028, 10.358, 6.766], [2.867, 2.865, 5.088], [10.083, 4.404, 7.422], [9.795, 4.608, 5.81], [2.537, 8.238, 8.17], [8.357, 3.246, 9.328], [1.362, 2.436, 5.577], [9.327, 8.553, 11.368], [4.808, 0.523, 10.827], [9.0, 10.304, 5.243], [7.716, 6.932, 10.209], [5.268, 10.115, 8.345], [1.043, 3.939, 7.998], [8.203, 4.44, 5.459], [8.642, 9.106, 8.803], [5.508, 6.317, 11.47], [9.104, 0.48, 16.256], [0.605, 9.273, 9.726], [4.459, 1.349, 6.463], [7.621, 1.874, 11.348], [0.972, 0.906, 5.186], [4.49, 8.439, 10.279], [0.024, 10.211, 5.764], [2.336, 4.827, 11.79], [4.045, 9.175, 6.233], [4.783, 2.145, 10.676], [6.815, 3.069, 7.242], [0.403, 8.743, 5.243], [2.076, 5.134, 7.603], [9.358, 0.05, 8.454], [3.682, 5.298, 7.825], [0.218, 3.483, 5.05], [10.279, 6.094, 5.36], [7.656, 1.917, 5.123], [4.624, 7.664, 11.727], [1.376, 9.385, 12.161], [7.354, 4.565, 11.713], [3.298, 2.739, 10.532], [0.621, 7.326, 5.983], [3.668, 5.149, 9.47], [5.357, 2.866, 12.044], [5.353, 9.756, 9.921], [6.868, 9.451, 10.549], [2.228, 7.192, 5.773], [0.526, 8.264, 11.273], [4.264, 2.882, 5.934], [7.805, 0.562, 5.988], [8.265, 0.832, 7.533], [8.977, 2.302, 10.479], [5.733, 2.476, 9.433], [6.43, 4.959, 9.249], [6.435, 10.212, 5.984], [4.238, 3.925, 7.191], [1.98, 6.194, 12.713], [4.31, 6.599, 7.072], [1.059, 7.041, 10.146], [3.308, 7.849, 6.782], [2.618, 4.22, 10.325], [1.078, 8.009, 8.827], [9.588, 0.965, 9.769], [7.058, 3.302, 5.671], [8.196, 8.478, 10.218], [3.209, 7.214, 12.345], [5.545, 3.432, 5.054], [0.199, 7.421, 7.568], [10.021, 2.817, 11.535], [10.293, 7.176, 20.108], [2.765, 1.649, 13.407], [4.781, 3.644, 22.311], [0.899, 3.647, 23.785], [6.45, 8.727, 19.651], [6.34, 5.086, 16.68], [6.196, 5.399, 21.828], [3.666, 5.394, 22.023], [3.34, 0.143, 23.834], [2.804, 1.045, 17.087], [7.444, 1.893, 23.411], [9.299, 5.564, 19.358], [8.918, 5.395, 22.023], [7.445, 8.893, 23.411], [2.424, 8.679, 18.548], [10.111, 0.197, 20.17], [2.41, 3.171, 19.006], [8.59, 7.143, 23.835], [6.15, 3.647, 23.783], [6.193, 1.897, 21.826], [3.728, 3.131, 17.536], [2.196, 8.892, 23.413], [3.865, 8.598, 15.798], [10.044, 3.755, 20.116], [2.195, 5.393, 23.414], [4.782, 7.144, 22.312], [9.262, 0.066, 13.499], [2.078, 0.357, 19.784], [2.195, 1.893, 23.411], [0.899, 0.147, 23.784], [5.836, 6.915, 16.364], [10.032, 3.644, 22.311], [10.031, 7.146, 22.311], [0.898, 7.149, 23.787], [0.944, 1.898, 21.828], [2.162, 5.564, 14.176], [2.297, 3.31, 16.049], [6.096, 8.977, 16.157], [5.952, 5.462, 19.756], [3.668, 8.893, 22.023], [5.099, 3.712, 15.876], [0.933, 2.138, 19.743], [8.59, 0.143, 23.834], [1.094, 0.182, 14.963], [8.875, 0.18, 18.421], [5.433, 3.547, 20.216], [3.34, 7.141, 23.836], [3.667, 1.896, 22.022], [7.732, 1.949, 18.284], [8.917, 8.895, 22.023], [3.586, 10.467, 18.614], [3.341, 3.643, 23.837], [7.433, 4.882, 18.428], [10.031, 0.145, 22.31], [4.965, 0.07, 20.159], [6.292, 1.7, 19.694], [7.492, -0.022, 19.969], [4.78, 0.145, 22.31], [6.148, 0.148, 23.784], [0.946, 5.399, 21.829], [8.917, 1.895, 22.021], [6.148, 7.147, 23.787], [0.758, 8.997, 19.639], [0.945, 8.897, 21.827], [4.744, 4.969, 18.111], [4.949, 8.86, 18.104], [7.446, 5.393, 23.413], [6.196, 8.897, 21.828], [4.96, 7.174, 20.138], [10.164, 5.491, 17.63], [8.591, 3.643, 23.836], [1.045, 1.662, 16.287], [7.275, 2.596, 13.764], [0.608, 7.012, 12.52], [7.53, 6.986, 19.724], [5.578, 0.04, 14.958], [8.018, 4.762, 15.648], [10.062, 2.996, 15.527], [0.642, 1.037, 12.494], [7.341, 9.344, 17.725], [3.59, 7.286, 17.408], [3.317, 9.877, 14.038], [4.933, 1.659, 18.194], [10.106, 5.127, 15.588], [9.736, 9.306, 15.124], [7.591, 8.76, 14.843], [10.57, 1.613, 18.024], [7.015, 10.313, 13.128], [10.172, 9.171, 18.027], [3.546, 3.628, 14.023], [7.951, 2.33, 15.915], [5.201, 8.727, 12.779]]}, "run_times": ["melt and quench of 2 cells with the learned potential PET-MAD, 64 runs (164 atoms): 2,328 to 7,603 s each on 4 vCPUs (AMD EPYC, Intel Xeon).", "r²SCAN relaxation, 128 runs (164 atoms): 131 to 1,027 s each on 16 vCPUs (AMD EPYC, Intel Xeon).", "HSE06 single point, 4 runs (164 atoms): 417 to 1,067 s each on 16 vCPUs (AMD EPYC, Intel Xeon)."]}